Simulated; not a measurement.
{"formula": "La4Bi2O9", "space_group": "P1", "property": "point defect", "of": {"defect": "Bi vacancy", "site": ["Bi", "1a", 0.6219, 0.0811, 0.3179]}, "method": {"name": "r²SCAN supercell at one k-point, searched from several starting structures in PBEsol, corrected for its size, and set against HSE06's band edges", "program": "VASP 6.6.1, with our DFT code for the band edges and the permittivity, and pydefect 0.10.1 for the correction"}, "notes": ["The band edges are HSE06's, by our DFT code, 3.6 eV apart. Aligned by the mean electrostatic potential, HSE06's valence-band top lies 0.43 eV below r²SCAN's, and its conduction-band bottom 0.29 eV above r²SCAN's, whose gap is 2.89 eV with the supercell's settings. These values leave out spin–orbit coupling, which narrows the ground state's gap by 0.13 eV. Unless it is said below, a deep level stays put while those edges move, so its depth changes by that edge's shift.", "Only the nearest neighbours are listed, so longer bonds may be left out.", "The remaining notes are on the crystal's structure and ground state.", "With spin–orbit coupling a gap in r²SCAN is usually too narrow, so it needn't be nearer the real one than the gap without."], "caution": "Some of these results are doubtful; see the notes after them.", "values": {"stable_charges": null, "transition_levels": null, "formation_energy_with_fermi_level_at_valence_band_top_eV": null, "formation_energy_with_fermi_level_in_mid_gap_eV": null}, "structure": {"cell": {"a": 5.815, "b": 5.842, "c": 9.325, "alpha": 108.78, "beta": 93.94, "gamma": 92.45}, "sites": [["La", "1a", 0, 0, 0], ["La", "1a", 0.0092, 0.3597, 0.723], ["La", "1a", 0.0465, 0.6783, 0.3611], ["La", "1a", 0.5638, 0.4941, 0.0176], ["Bi", "1a", 0.4609, 0.8434, 0.7441], ["Bi", "1a", 0.6219, 0.0811, 0.3179], ["O", "1a", 0.1668, 0.598, 0.5796], ["O", "1a", 0.2702, 0.1703, 0.8591], ["O", "1a", 0.2928, 0.7077, 0.9003], ["O", "1a", 0.3832, 0.7468, 0.2599], ["O", "1a", 0.7608, 0.6578, 0.844], ["O", "1a", 0.7666, 0.1747, 0.8648], ["O", "1a", 0.8241, 0.8332, 0.1748], ["O", "1a", 0.837, 0.3302, 0.2028], ["O", "1a", 0.8519, 0.0498, 0.4926]], "relaxed_in": "r²SCAN", "starting_structure": "a calculated one from the Materials Project"}, "ground_state": {"method": "r²SCAN", "program": "our DFT code", "energy_above_hull_meV_per_atom": 96, "magnetic_order": "none"}, "notes_on_the_results": {"notes": ["Charges from +3 to −3 were calculated, in a supercell of 60 atoms whose images lie 10.6 Å apart. There, at one mean-value k-point, away from Γ, VASP relaxed 49 defect structures with PBEsol, and then, with r²SCAN, the best at each charge that the defect held. A relaxation stops, often at its first step in the second functional, once it is predicted to gain under 4 meV more in the first or 8 meV in the second, and that gain is counted. One that runs out of steps may have up to 50 meV left. The size correction (after Kumagai and Oba) uses a static permittivity of 11 to 25 by axis. Of two sites it is on the one that is lowest at a charge of −3, by 0.79 eV in PBEsol. Its other charges were started only there, and on another site its levels may differ.", "The defect's levels aren't settled, since at a charge of +3 and +1 the whole cell rearranged. Started from the same rearrangement, the perfect supercell gains nothing that matters in PBEsol, so the rearrangement is the defect's own, and reaches too far for this cell.", "The study goes on without counting those runs of the defect, so none of the numbers below is settled. That leaves no calculated state at a charge of +3, though one there may be stable. It may lie far lower, so any formation energy below may be far too high, and any charge beyond those that were calculated is a guess. As the Fermi level rises through the gap, the defect's charge goes from 0 to −2, then −3. (0/−2) isn't settled: at a charge of −1, a further hole may well be held like the one before it, but this method can't show by how much. The charge of 0 may not be stable at all, since the state at a charge of −1 may lie lower. (−2/−3) lies 1.56 eV above the valence-band top and 2.05 eV below the conduction-band bottom: its hole traps itself on a single O (one with 2 La neighbours). That comes from the closed shell's own orbital, counted from the band edge, which avoids the self-interaction that spreads such a carrier. This level moves with that edge, so HSE06's shift is no part of its depth.", "At a charge of −3, one O atom nearby moves 2.1 Å away from the site, and then has 3 La at 2.28 to 2.45 Å. At a charge of 0, with one unpaired electron and 93% of the atoms' spin on two O, one O atom nearby moves 2.1 Å away from the site, and then has 3 La at 2.31 to 2.45 Å, while one other O atom moves 1.1 Å towards the site, and two O have formed a bond of 1.36 Å. At a charge of −2 the defect has the trapped hole. 83% of its orbital is on one O. The O's 2 bonds to La, of 2.19 Å, lengthen by 0.20 Å. The angle between those two bonds closes from 159° to 141°.", "Formation energy, not settled: 0.49 eV with the Fermi level in mid-gap (2.86 eV at the valence-band top and −4.92 eV at the conduction-band bottom), under the conditions of growth that favour the defect most, with a chemical potential, counted from the element at 0 K, of −1.81 eV for Bi, in equilibrium with solid La₂O₃ from the Materials Project, solid La₃Bi₅O₁₂ (structure by analogy) and solid La₃BiO₇ from Alexandria. Under the conditions that favour it least, it costs 1.81 eV more. Where the energy is below zero, the defect would form until it had moved the Fermi level. These energies put the crystal 96 meV per atom above its competing phases of other formulas, so it is taken as level with them, which narrows the chemical potentials' range or fixes them.", "At a charge of −2 the defect can capture an electron from the conduction-band bottom, which frees 2.05 eV. Its luminescence isn't settled, since its levels aren't, so these numbers are only for information. The atoms then move, by 3.6 amu^½ Å in mass-weighted distance, and give 1.04 eV to phonons, so the emission peaks at 1.01 eV. Of that relaxation, 0.25 eV is the correction for the cell's size, mostly for the ions' polarisation beyond it. The motion and its forces are only those within the cell. By the forces that set off that motion, the phonons' mean energy is 36 meV, and so the Huang–Rhys factor is 29. That makes the band 0.46 eV wide at half its height in the cold, and 0.59 eV at 300 K. The two states' parabolas cross 0.24 eV up, which is the classical barrier to capture without light. Any error in HSE06's gap passes into these energies.", "At a charge of +3 and +1 at least one starting structure didn't settle, or rearranged the whole cell, and is left out. At a charge of −1 or above, the vacancy's holes can bond the anions around it in many ways. So further starting structures brought those anions together, or moved one towards the empty site. The most promising new structures, if any, were also relaxed in r²SCAN, and count where it finds them clearly lower. A still lower one isn't ruled out. Much of the conduction-band bottom lies on La, whose 4f levels r²SCAN misplaces, so the defect's levels are less sure than usual. At a charge of +1, r²SCAN's own state would be stable. It is left out, since this method can't put a further hole's energy on the same footing as the trapped first one's, so the defect may well turn positive.", "These further numbers aren't settled. States at a charge of +3 and +1 aren't counted, since the whole cell rearranged. A state at a charge of −1 isn't counted, since this method can't put a further, loosely held hole on the same footing as the trapped first one. If they are counted, then by r²SCAN's own states, at +3, +2, +1, 0, −1, −2 and −3, without the trapped one, (+3/+1) lies 0.75 eV above the valence-band top, (+1/−1) lies 0.88 eV above the valence-band top, (−1/−3) lies 1.21 eV above the valence-band top and the metastable (−1/−2) lies 1.22 eV above the valence-band top.", "The remaining notes are on the crystal's structure and ground state.", "The crystal's relaxation moved far from the starting structure.", "Without spin–orbit coupling, a wide gap in r²SCAN of an oxide of Bi is typically within about 10% of the measured edge of absorption."], "on_the_method": {"known_error": "This sort of defect wasn't checked systematically, but donors' levels deeper than 0.1 eV were 0.4 eV from measured ones on average, and anion vacancies' 0.6 eV; formation energies were 0.5 eV off for Schottky and Frenkel pairs, nearly all in halides, and a like calculation of neutral oxygen vacancies was 0.8 eV off."}}, "run_times": {"this_property": ["Our DFT code, r²SCAN single point (15 atoms, 36 k-points): 20 s on 4 vCPUs (Intel Xeon 6975P-C).", "Our DFT code, HSE06 single point with band energies (15 atoms, 36 k-points, bands at 3 k-points): 2.9 min on 16 vCPUs (AMD EPYC).", "Our DFT code, r²SCAN single point with band energies (15 atoms, 75 k-points, bands at 4 k-points): 68 s on 4 vCPUs (Intel Xeon Platinum 8124M).", "Our DFT code, r²SCAN DFPT Γ-point phonons, permittivity and Born charges with their ground state (15 atoms, 36 k-points, further k-points of its own for the field's response): 65 s on 16 vCPUs (AMD EPYC).", "pydefect, finite-size charge corrections, 65 runs: 2 to 5 s each on 4 vCPUs, summing to 2.9 min.", "Its runs, timed or not, include those on the perfect crystal, and any on an element, but not those behind its hull of competing phases."]}}